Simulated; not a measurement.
{"series": "Binding of C₃H₄N₂, to give M(II) with 2 × imidazole, at a net charge of +2", "what_changes": "the element M", "about": "These values are gathered from the members' own records, and the series may have further members that aren't given here. A pair of members is compared in the methods that have both. The methods disagree on it if two put it in opposite orders, each by more than any stated margin, and it's otherwise too close to tell if one is within that margin. Signs are counted likewise. A percentage is null where the mean size is within the margin. Agreement between methods doesn't show that they're right.", "quantities": [{"quantity": "log₁₀ K of binding, with 12 outer waters", "methods_and_checks": ["Single points in def2-TZVPD and SMD water, with any CCSD(T) in a local approximation (DLPNO) and near its basis limit, on B3LYP-D4's structures and vibrations of the lowest forms that a learned potential proposed, at 25 °C. Any CCSD(T) has ωB97M-V's outer waters. All methods share their arrangements, which scatter by about 6 kJ/mol a solute, so small differences between members may be chance. Against 553 binding constants that were measured, or follow from measured constants, ωB97M-V's values with 12 outer waters were 2.5 powers of ten off on average (50% of their mean size), with a mean error of +1.8. The other methods' average misses were: PBE0-D3(BJ) 3.3, r²SCAN-D4 2.9, CCSD(T) 2.5 (on 131). Between like-charged cases that differ only in the ion or the ligand, the 2741 changes were off by 67% of their measured mean size, and 92% of the 1754 of a power of ten or more had the right sign. Within one oxidation state, the 2708 changes were off by 67% of their measured mean size, and 92% of the 1736 of a power of ten or more had the right sign. The check of ωB97M-V, whose marks were 2 powers of ten, 50% and 85%, was missed."], "members": [{"member": "Mn", "note": "[Mn(C₃H₄N₂)(H₂O)₅]²⁺ + C₃H₄N₂ ⇌ [Mn(C₃H₄N₂)₂(H₂O)₄]²⁺ + H₂O.", "ωB97M-V": 3.0, "PBE0-D3(BJ)": 2.7, "r²SCAN-D4": 2.7}, {"member": "Fe", "note": "[Fe(C₃H₄N₂)(H₂O)₅]²⁺ + C₃H₄N₂ ⇌ [Fe(C₃H₄N₂)₂(H₂O)₄]²⁺ + H₂O.", "ωB97M-V": 2.0, "PBE0-D3(BJ)": 2.2, "r²SCAN-D4": 1.0}, {"member": "Co", "note": "[Co(C₃H₄N₂)(H₂O)₅]²⁺ + C₃H₄N₂ ⇌ [Co(C₃H₄N₂)₂(H₂O)₄]²⁺ + H₂O.", "ωB97M-V": 3.1, "PBE0-D3(BJ)": 1.9, "r²SCAN-D4": 1.9}, {"member": "Ni", "note": "[Ni(C₃H₄N₂)(H₂O)₅]²⁺ + C₃H₄N₂ ⇌ [Ni(C₃H₄N₂)₂(H₂O)₄]²⁺ + H₂O.", "ωB97M-V": 4.5, "PBE0-D3(BJ)": 4.8, "r²SCAN-D4": 4.4}, {"member": "Cu", "note": "[Cu(C₃H₄N₂)(H₂O)₄]²⁺ + C₃H₄N₂ ⇌ [Cu(C₃H₄N₂)₂(H₂O)₃]²⁺ + H₂O.", "ωB97M-V": 4.9, "PBE0-D3(BJ)": 3.9, "r²SCAN-D4": 4.8}, {"member": "Zn", "note": "[Zn(C₃H₄N₂)(H₂O)₅]²⁺ + C₃H₄N₂ ⇌ [Zn(C₃H₄N₂)₂(H₂O)₄]²⁺ + H₂O.", "ωB97M-V": 3.9, "PBE0-D3(BJ)": 3.4, "r²SCAN-D4": 3.0}, {"member": "Ru", "note": "[Ru(C₃H₄N₂)(H₂O)₅]²⁺ + C₃H₄N₂ ⇌ [Ru(C₃H₄N₂)₂(H₂O)₄]²⁺ + H₂O.", "ωB97M-V": 7.9, "PBE0-D3(BJ)": 8.5, "r²SCAN-D4": 10.6}, {"member": "Pd", "note": "[Pd(C₃H₄N₂)(H₂O)₃]²⁺ + C₃H₄N₂ ⇌ [Pd(C₃H₄N₂)₂(H₂O)₂]²⁺ + H₂O. Its record lists a doubt.", "ωB97M-V": 9.7, "PBE0-D3(BJ)": 9.6, "r²SCAN-D4": 9.4, "CCSD(T)": 10.7}, {"member": "Cd", "note": "[Cd(C₃H₄N₂)(H₂O)₅]²⁺ + C₃H₄N₂ ⇌ [Cd(C₃H₄N₂)₂(H₂O)₄]²⁺ + H₂O.", "ωB97M-V": 2.2, "PBE0-D3(BJ)": 1.0, "r²SCAN-D4": 0.2}, {"member": "Sn", "note": "[Sn(C₃H₄N₂)(H₂O)₃]²⁺ + C₃H₄N₂ ⇌ [Sn(C₃H₄N₂)₂(H₂O)₂]²⁺ + H₂O.", "ωB97M-V": 5.3, "PBE0-D3(BJ)": 3.7, "r²SCAN-D4": 3.5, "CCSD(T)": 5.8}, {"member": "Pt", "note": "[Pt(C₃H₄N₂)(H₂O)₃]²⁺ + C₃H₄N₂ ⇌ [Pt(C₃H₄N₂)₂(H₂O)₂]²⁺ + H₂O.", "ωB97M-V": 13.9, "PBE0-D3(BJ)": 15.0, "r²SCAN-D4": 13.6, "CCSD(T)": 15.1}, {"member": "Hg", "note": "[Hg(C₃H₄N₂)(H₂O)₅]²⁺ + C₃H₄N₂ ⇌ [Hg(C₃H₄N₂)₂(H₂O)₃]²⁺ + 2 H₂O.", "ωB97M-V": 9.0, "PBE0-D3(BJ)": 10.7, "r²SCAN-D4": 9.0}, {"member": "Pb", "note": "[Pb(C₃H₄N₂)(H₂O)₃]²⁺ + C₃H₄N₂ ⇌ [Pb(C₃H₄N₂)₂(H₂O)₂]²⁺ + H₂O.", "ωB97M-V": 0.5, "PBE0-D3(BJ)": 0.7, "r²SCAN-D4": -0.1, "CCSD(T)": 0.9}], "agreement": {"margin": 0.5, "all methods": {"on_each_member's_sign": {"agree": 11, "disagree": 0, "too_close_to_tell": 2}, "on_each_pair's_order": {"agree": 64, "disagree": 4, "too_close_to_tell": 10}}, "PBE0-D3(BJ) against ωB97M-V": {"on_each_member's_sign": {"agree": 12, "disagree": 0, "too_close_to_tell": 1}, "on_each_pair's_order": {"agree": 67, "disagree": 2, "too_close_to_tell": 9}, "mean_difference": -0.138, "mean_absolute_difference_as_percent_of_the_mean_size": 14.3, "mean_absolute_difference_in_changes_between_members_as_percent_of_their_mean_size": 26.7}, "r²SCAN-D4 against ωB97M-V": {"on_each_member's_sign": {"agree": 11, "disagree": 0, "too_close_to_tell": 2}, "on_each_pair's_order": {"agree": 67, "disagree": 3, "too_close_to_tell": 8}, "mean_difference": -0.454, "mean_absolute_difference_as_percent_of_the_mean_size": 16.2, "mean_absolute_difference_in_changes_between_members_as_percent_of_their_mean_size": 27.6}, "CCSD(T) against ωB97M-V": {"on_each_member's_sign": {"agree": 3, "disagree": 0, "too_close_to_tell": 1}, "on_each_pair's_order": {"agree": 6, "disagree": 0}, "mean_difference": 0.775, "mean_absolute_difference_as_percent_of_the_mean_size": 10.5, "mean_absolute_difference_in_changes_between_members_as_percent_of_their_mean_size": 6.5}}}, {"quantity": "log₁₀ K of binding, with no outer waters", "methods_and_checks": ["Single points in def2-TZVPD and SMD water, with any CCSD(T) in a local approximation (DLPNO) and near its basis limit, on B3LYP-D4's structures and vibrations of the lowest forms that a learned potential proposed, at 25 °C. Each species' form was chosen by ωB97M-V, allowing for outer waters, and so needn't be its lowest without them, or in another method. Against 553 binding constants that were measured, or follow from measured constants, ωB97M-V's values with no outer waters were 9.3 powers of ten off on average (185% of their mean size), with a mean error of +9.3. The other methods' average misses were: PBE0-D3(BJ) 10.0, r²SCAN-D4 10.1, LC-ωPBE-D3(BJ) 10.4, CCSD(T) 9.1 (on 188). Between like-charged cases that differ only in the ion or the ligand, the 2741 changes were off by 121% of their measured mean size, and 93% of the 1754 of a power of ten or more had the right sign. Within one oxidation state, the 2708 changes were off by 120% of their measured mean size, and 93% of the 1736 of a power of ten or more had the right sign. The check of ωB97M-V, whose marks were 2 powers of ten, 50% and 85%, was missed."], "members": [{"member": "Mn", "note": "[Mn(C₃H₄N₂)(H₂O)₅]²⁺ + C₃H₄N₂ ⇌ [Mn(C₃H₄N₂)₂(H₂O)₄]²⁺ + H₂O.", "ωB97M-V": 2.0, "PBE0-D3(BJ)": 2.4, "r²SCAN-D4": 1.9, "LC-ωPBE-D3(BJ)": 3.0}, {"member": "Fe", "note": "[Fe(C₃H₄N₂)(H₂O)₅]²⁺ + C₃H₄N₂ ⇌ [Fe(C₃H₄N₂)₂(H₂O)₄]²⁺ + H₂O.", "ωB97M-V": 2.5, "PBE0-D3(BJ)": 2.8, "r²SCAN-D4": 2.7, "LC-ωPBE-D3(BJ)": 3.6}, {"member": "Co", "note": "[Co(C₃H₄N₂)(H₂O)₅]²⁺ + C₃H₄N₂ ⇌ [Co(C₃H₄N₂)₂(H₂O)₄]²⁺ + H₂O.", "ωB97M-V": 3.5, "PBE0-D3(BJ)": 3.9, "r²SCAN-D4": 3.7, "LC-ωPBE-D3(BJ)": 4.6}, {"member": "Ni", "note": "[Ni(C₃H₄N₂)(H₂O)₅]²⁺ + C₃H₄N₂ ⇌ [Ni(C₃H₄N₂)₂(H₂O)₄]²⁺ + H₂O.", "ωB97M-V": 3.2, "PBE0-D3(BJ)": 3.5, "r²SCAN-D4": 3.3, "LC-ωPBE-D3(BJ)": 4.5}, {"member": "Cu", "note": "[Cu(C₃H₄N₂)(H₂O)₄]²⁺ + C₃H₄N₂ ⇌ [Cu(C₃H₄N₂)₂(H₂O)₄]²⁺.", "ωB97M-V": 5.6, "PBE0-D3(BJ)": 5.5, "r²SCAN-D4": 6.0, "LC-ωPBE-D3(BJ)": 6.2}, {"member": "Zn", "note": "[Zn(C₃H₄N₂)(H₂O)₅]²⁺ + C₃H₄N₂ ⇌ [Zn(C₃H₄N₂)₂(H₂O)₄]²⁺ + H₂O.", "ωB97M-V": 3.0, "PBE0-D3(BJ)": 3.3, "r²SCAN-D4": 2.5, "LC-ωPBE-D3(BJ)": 3.9}, {"member": "Ru", "note": "[Ru(C₃H₄N₂)(H₂O)₅]²⁺ + C₃H₄N₂ ⇌ [Ru(C₃H₄N₂)₂(H₂O)₄]²⁺ + H₂O.", "ωB97M-V": 9.0, "PBE0-D3(BJ)": 10.2, "r²SCAN-D4": 11.6, "LC-ωPBE-D3(BJ)": 9.8}, {"member": "Pd", "note": "[Pd(C₃H₄N₂)(H₂O)₃]²⁺ + C₃H₄N₂ ⇌ [Pd(C₃H₄N₂)₂(H₂O)₂]²⁺ + H₂O. Its record lists a doubt.", "ωB97M-V": 12.6, "PBE0-D3(BJ)": 13.7, "r²SCAN-D4": 13.4, "LC-ωPBE-D3(BJ)": 14.2, "CCSD(T)": 13.6}, {"member": "Cd", "note": "[Cd(C₃H₄N₂)(H₂O)₅]²⁺ + C₃H₄N₂ ⇌ [Cd(C₃H₄N₂)₂(H₂O)₄]²⁺ + H₂O.", "ωB97M-V": 2.8, "PBE0-D3(BJ)": 3.1, "r²SCAN-D4": 2.4, "LC-ωPBE-D3(BJ)": 3.7}, {"member": "Sn", "note": "[Sn(C₃H₄N₂)(H₂O)₃]²⁺ + C₃H₄N₂ ⇌ [Sn(C₃H₄N₂)₂(H₂O)₂]²⁺ + H₂O.", "ωB97M-V": 3.4, "PBE0-D3(BJ)": 4.0, "r²SCAN-D4": 3.4, "LC-ωPBE-D3(BJ)": 4.9, "CCSD(T)": 3.9}, {"member": "Pt", "note": "[Pt(C₃H₄N₂)(H₂O)₃]²⁺ + C₃H₄N₂ ⇌ [Pt(C₃H₄N₂)₂(H₂O)₂]²⁺ + H₂O.", "ωB97M-V": 15.0, "PBE0-D3(BJ)": 16.4, "r²SCAN-D4": 16.1, "LC-ωPBE-D3(BJ)": 16.7, "CCSD(T)": 16.1}, {"member": "Hg", "note": "[Hg(C₃H₄N₂)(H₂O)₅]²⁺ + C₃H₄N₂ ⇌ [Hg(C₃H₄N₂)₂(H₂O)₂]²⁺ + 3 H₂O.", "ωB97M-V": 11.1, "PBE0-D3(BJ)": 13.4, "r²SCAN-D4": 11.1, "LC-ωPBE-D3(BJ)": 14.4, "CCSD(T)": 14.9}, {"member": "Pb", "note": "[Pb(C₃H₄N₂)(H₂O)₃]²⁺ + C₃H₄N₂ ⇌ [Pb(C₃H₄N₂)₂(H₂O)₂]²⁺ + H₂O.", "ωB97M-V": 1.1, "PBE0-D3(BJ)": 1.7, "r²SCAN-D4": 1.2, "LC-ωPBE-D3(BJ)": 2.3, "CCSD(T)": 1.5}], "agreement": {"margin": 0.5, "all methods": {"on_each_member's_sign": {"agree": 13, "disagree": 0}, "on_each_pair's_order": {"agree": 64, "disagree": 1, "too_close_to_tell": 13}}, "PBE0-D3(BJ) against ωB97M-V": {"on_each_member's_sign": {"agree": 13, "disagree": 0}, "on_each_pair's_order": {"agree": 66, "disagree": 0, "too_close_to_tell": 12}, "mean_difference": 0.7, "mean_absolute_difference_as_percent_of_the_mean_size": 12.4, "mean_absolute_difference_in_changes_between_members_as_percent_of_their_mean_size": 13.7}, "r²SCAN-D4 against ωB97M-V": {"on_each_member's_sign": {"agree": 13, "disagree": 0}, "on_each_pair's_order": {"agree": 65, "disagree": 0, "too_close_to_tell": 13}, "mean_difference": 0.346, "mean_absolute_difference_as_percent_of_the_mean_size": 8.7, "mean_absolute_difference_in_changes_between_members_as_percent_of_their_mean_size": 16.1}, "LC-ωPBE-D3(BJ) against ωB97M-V": {"on_each_member's_sign": {"agree": 13, "disagree": 0}, "on_each_pair's_order": {"agree": 66, "disagree": 0, "too_close_to_tell": 12}, "mean_difference": 1.31, "mean_absolute_difference_as_percent_of_the_mean_size": 22.7, "mean_absolute_difference_in_changes_between_members_as_percent_of_their_mean_size": 13.3}, "CCSD(T) against ωB97M-V": {"on_each_member's_sign": {"agree": 5, "disagree": 0}, "on_each_pair's_order": {"agree": 9, "disagree": 1}, "mean_difference": 1.36, "mean_absolute_difference_as_percent_of_the_mean_size": 15.7, "mean_absolute_difference_in_changes_between_members_as_percent_of_their_mean_size": 20.0}}}, {"quantity": "the product's shortest bond from the centre to that ligand, in Å", "methods_and_checks": ["B3LYP-D4 in C-PCM water, with no outer waters. Each species' form was chosen by ωB97M-V, allowing for outer waters, and so needn't be its lowest without them, or in another method."], "members": [{"member": "Mn", "note": "In [Mn(C₃H₄N₂)₂(H₂O)₄]²⁺.", "B3LYP-D4": 2.184}, {"member": "Fe", "note": "In [Fe(C₃H₄N₂)₂(H₂O)₄]²⁺.", "B3LYP-D4": 2.117}, {"member": "Co", "note": "In [Co(C₃H₄N₂)₂(H₂O)₄]²⁺.", "B3LYP-D4": 2.073}, {"member": "Ni", "note": "In [Ni(C₃H₄N₂)₂(H₂O)₄]²⁺.", "B3LYP-D4": 2.044}, {"member": "Cu", "note": "In [Cu(C₃H₄N₂)₂(H₂O)₄]²⁺.", "B3LYP-D4": 1.987}, {"member": "Zn", "note": "In [Zn(C₃H₄N₂)₂(H₂O)₄]²⁺.", "B3LYP-D4": 2.069}, {"member": "Ru", "note": "In [Ru(C₃H₄N₂)₂(H₂O)₄]²⁺.", "B3LYP-D4": 2.034}, {"member": "Pd", "note": "In [Pd(C₃H₄N₂)₂(H₂O)₂]²⁺.", "B3LYP-D4": 1.982}, {"member": "Cd", "note": "In [Cd(C₃H₄N₂)₂(H₂O)₄]²⁺.", "B3LYP-D4": 2.261}, {"member": "Sn", "note": "In [Sn(C₃H₄N₂)₂(H₂O)₂]²⁺.", "B3LYP-D4": 2.263}, {"member": "Pt", "note": "In [Pt(C₃H₄N₂)₂(H₂O)₂]²⁺.", "B3LYP-D4": 1.988}, {"member": "Hg", "note": "In [Hg(C₃H₄N₂)₂(H₂O)₂]²⁺.", "B3LYP-D4": 2.055}, {"member": "Pb", "note": "In [Pb(C₃H₄N₂)₂(H₂O)₂]²⁺.", "B3LYP-D4": 2.419}]}]}